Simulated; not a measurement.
{"formula": "CeIr3", "space_group": "R-3m", "property": "magnetic ordering temperature, exchange couplings and magnons", "method": {"name": "r²SCAN linear response, with a classical Monte Carlo", "program": "The DFT code and UppASD 6.0.2"}, "notes": ["The spins are turned slightly, with all the electrons free to relax, and the energy is mapped on E = −Σ J e·e over pairs of unit vectors, so a positive J favours parallel spins.", "The response is on a k-mesh of 500 points, with 132 empty bands and a smearing of 0.1 eV.", "The Curie–Weiss temperature is much rougher than an ordering temperature, and can have the wrong sign where couplings compete.", "An element's sites are numbered as they come in the structure.", "The remaining notes are on the crystal's structure and ground state.", "r²SCAN leaves the 4f electron of trivalent Ce at the Fermi level, which can make an insulator a metal. A partly filled 4f shell has several states in r²SCAN, and a calculation can end in one that is up to 0.1 eV per atom above the lowest."], "caution": "Some of these results are doubtful; see the notes after them.", "structure": {"cell": {"a": 5.291, "c": 26.413}, "sites": [["Ce", "3a", 0, 0, 0], ["Ce", "6c", 0, 0, 0.1384], ["Ir", "3b", 0, 0, 0.5], ["Ir", "6c", 0, 0, 0.3333], ["Ir", "18h", 0.1663, 0.8337, 0.2511]], "relaxed_in": "r²SCAN", "starting_structure": "a measured one from the Crystallography Open Database"}, "values": {"curie_temperature_K": null}, "ground_state": {"method": "r²SCAN", "program": "dft", "energy_above_hull_meV_per_atom": 0, "magnetic_order": "ferromagnetic", "kind_of_order_is_decided_in_this_method": false}, "notes_on_the_results": {"notes": ["Because of the f moments of Ce, none of the figures below is given as a value.", "In this calculation it is a metal. Its spins are Ce1 0.26 μB, with what they induce around them. Spin–orbit coupling is left out, and the functional describes the f moments of Ce badly, so what follows may be far from the truth.", "The chief couplings in meV, each with the first atom's number of such neighbours: Ce1–Ce1 +1.99 (6 at 5.29 Å), −0.61 (6 at 9.17 Å), −0.04 (6 at 10.58 Å).", "All of one atom's couplings add up to: Ce1 +8.87 meV. The model fades them out between 7 and 14 Å, and each sum is of the faded ones, though the chief couplings are given whole.", "Cooled in UppASD, the model ends in another collinear order, 0.08 meV per spin below this order. That gain is 1.7% of the cooled state's energy. In that state the Ce1–Ce1 pairs at 9.32 Å that are parallel in this order have a mean cosine of −1.00, and the Ce1–Ce1 pairs at 11.95 Å that are parallel in this order have a mean cosine of −1.00.", "In a classical Monte Carlo (UppASD) the cooled state orders at 13 K, against 35 K in mean field. That state isn't the collinear order that was calculated. Moments this small change their size as they turn, which the model leaves out, so the temperatures may be wrong by a factor of two or more. The Curie–Weiss temperature is +34 K.", "The remaining notes are on the crystal's structure and ground state.", "The magnetic order is undecided, since the lowest states are too close to rank with confidence. DFT often gives a metal weak moments that the real one lacks, so this one's may not be real."]}, "run_times": {"this_property": ["r²SCAN single point (12 atoms, 75 k-points, spin-polarised, light settings): 56 s on 4 vCPUs (AMD EPYC).", "r²SCAN single point with exchange couplings (12 atoms, 500 k-points, spin-polarised): 10 min on 16 vCPUs (AMD EPYC).", "UppASD, classical Heisenberg Monte Carlo temperature scan with the model's ground state (1 spin and 27 couplings per cell, supercells of some thousands of spins): 36 s on 16 vCPUs (AMD EPYC).", "Together these used 3.0 vCPU-hours."]}}